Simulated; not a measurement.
{"formula": "Mg2CdZn2Te5", "space_group": "I-4m2", "property": "point defect", "of": {"defect": "Al on Zn's site"}, "method": {"name": "r²SCAN+rVV10 supercell at one k-point, searched from several starting structures in PBEsol, corrected for its size, and set against HSE06's band edges", "program": "VASP 6.6.1, with our DFT code for the band edges and the permittivity, and pydefect 0.10.1 for the correction", "known_error": "Twenty donors' levels were 0.15 eV from measured ones on average, but the seven deeper than 0.1 eV were 0.4 off and the worst 1.4; formation energies were 0.5 eV off for Schottky and Frenkel pairs, nearly all in halides, and a like calculation of neutral oxygen vacancies was 0.8 eV off."}, "notes": ["Charges from +1 to −1 were calculated, in a supercell of 50 atoms whose images lie 9.9 Å apart. There, at one mean-value k-point, away from Γ, VASP relaxed ten defect structures with PBEsol, and then, with r²SCAN+rVV10, the best at each charge that the defect held. A relaxation stops, often at its first step in the second functional, once it is predicted to gain under 4 meV more in the first or 8 meV in the second, and that gain is counted. One that runs out of steps may have up to 50 meV left. The size correction (after Kumagai and Oba) uses a static permittivity of 8.8 to 9.2 by axis.", "The remaining notes are on the crystal's structure and ground state.", "The gap in r²SCAN+rVV10 is typically 20 to 30% too narrow, by our tests.", "With spin–orbit coupling a gap in r²SCAN+rVV10 is usually too narrow, so it needn't be nearer the real one than the gap without."], "caution": "Some of these results are doubtful; see the notes after them.", "structure": {"cell": {"a": 4.446, "c": 31.845}, "sites": [["Mg", "4e", 0, 0, 0.1979], ["Cd", "2a", 0, 0, 0], ["Zn", "4e", 0, 0, 0.4005], ["Te", "2c", 0, 0.5, 0.25], ["Te", "4f", 0, 0.5, 0.0538], ["Te", "4f", 0, 0.5, 0.6456]], "relaxed_in": "r²SCAN+rVV10", "starting_structure": "a calculated one, made by putting other elements into a structure from the Materials Project or the Crystallography Open Database and relaxing it with the learned potential PET-OMat"}, "values": {"host_band_gap_eV": 2.33, "stable_charges": [1, -1], "further_charges_may_be_stable": true, "transition_levels": [{"charges": "+1/-1", "above_valence_band_eV": 2.23, "below_conduction_band_eV": 0.1}], "formation_energy_with_fermi_level_at_valence_band_top_eV": {"+1": -1.08, "-1": 3.37}, "formation_energy_with_fermi_level_in_mid_gap_eV": 0.08, "growth_for_these_energies": {"favours_the_defect": "most", "chemical_potentials_from_elements_at_0_K_eV": {"Al": 0.0, "Zn": -0.12}, "in_equilibrium_with": ["the phases into which the crystal would decompose, in its place", "elemental Al", "solid CdTe from the Materials Project", "solid MgTe from the Materials Project", "solid CdAl₂Te₄ from the Materials Project"]}}, "ground_state": {"method": "r²SCAN+rVV10", "program": "our DFT code", "energy_above_hull_meV_per_atom": 15, "magnetic_order": "none"}, "notes_on_the_results": {"notes": ["Aligned by the mean electrostatic potential, HSE06's valence-band top lies 0.26 eV below r²SCAN+rVV10's, and its conduction-band bottom 0.17 eV above r²SCAN+rVV10's, whose gap is 1.90 eV with the supercell's settings. These values leave out spin–orbit coupling, which narrows the ground state's gap by 0.26 eV. Unless it is said below, a deep level stays put while those edges move, so its depth changes by that edge's shift.", "The level (+1/−1) takes more than one electron at once, but there the charge 0 lies 0.07 eV higher by a hydrogen-like estimate, so near that a negative U isn't shown.", "At a charge of +1, it has 4 Te at 2.66 Å, where Zn had 4 Te at 2.66 Å. At a charge of −1, it has 3 Te at 2.74 to 2.83 Å, 2 Mg at 2.95 to 2.98 Å and 1 Zn at 3.31 Å, where Zn had 4 Te at 2.66 Å, and lies 1.9 Å off the site.", "These energies put the crystal 15 meV per atom above its competing phases of other formulas, which is within the functional's error, so it is taken as level with them, which narrows the chemical potentials' range or fixes them.", "With the Fermi level less than 1.08 eV above the valence-band top its energy is below zero, so it would form until it had pushed the Fermi level back.", "The level (+1/−1) lies so near the conduction-band bottom that the charge −1 may not be stable. Only the nearest neighbours are listed, so longer bonds may be left out."]}, "run_times": {"this_property": ["Our DFT code, r²SCAN single point, 2 runs (10 atoms): 8 s (25 k-points) and 16 s (144 k-points) on 4 vCPUs (AMD EPYC).", "Our DFT code, r²SCAN single point with band energies, 5 runs (10 atoms): from 8 s (25 k-points, bands at 6 k-points) to 22 s (25 k-points, bands at 49 k-points) on 4 vCPUs (AMD EPYC), summing to 61 s.", "Our DFT code, HSE06 single point with band energies (10 atoms, 25 k-points, bands at 1 k-point): 42 s on 16 vCPUs (AMD EPYC).", "Our DFT code, r²SCAN DFPT Γ-point phonons, permittivity and Born charges with their ground state (10 atoms, 49 k-points, 200-point k-mesh for the density and further k-points of its own for the field's response): 72 s on 16 vCPUs (AMD EPYC).", "pydefect, finite-size charge corrections, 14 runs: 2 to 4 s each on 4 vCPUs (AMD EPYC), summing to 36 s.", "Its runs, timed or not, include those on the perfect crystal, and any on an element, but not those behind its hull of competing phases."]}}